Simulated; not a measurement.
{"fragment": "BHBr2", "formula": "BHBr2", "face": "W(110)", "about": "Part of a network of reactions for the thermal atomic layer deposition of W on itself. The slab was cut from the crystal at rev-vdW-DF2's lattice (a = 3.172 Å), and is 6.7 Å thick, with its lowest 50% of atoms held. In rev-vdW-DF2's tests of this slab with Cl, CO and an adatom, a finer k-mesh than the energies' moved an energy of adsorption by up to 0.04 eV (2.1%), a wider cell (where the site was the same) by 0.010 eV (0.5%), and more held layers by 0.02 eV (0.8%), where the percentages are of those energies' mean size.", "method": "Plane-wave PAW DFT. rev-vdW-DF2 made the structures and vibrations, from starts that learned potentials proposed, and r²SCAN+rVV10, optB88-vdW and RPBE are single points on those structures. optB88-vdW is close kin to rev-vdW-DF2, so their agreement shows little, and RPBE has no dispersion, so it binds large fragments too weakly. A star marks what is adsorbed. Each fragment is alone in its cell on a clean face, where a film that grows is crowded and rough. Energies are electronic, with no zero-point energy unless they say so. The slab is W64, with its lowest 32 atoms held, in a cell of 1.14 nm² by 22.5 Å, with a dipole correction. Its k-mesh is 3×3 for structures and 3×3 for energies, which are extrapolated from a Gaussian smearing of 0.2 eV. Each energy had a search for lower electronic states. rev-vdW-DF2's also tested for a magnet, and the other methods have spin only where it found one. Free molecules and solids were relaxed in rev-vdW-DF2 too, in cells and meshes of their own, and each method has one cutoff for them and the slab. Atoms count as bonded within 1.22 times the sum of their covalent radii plus 0.1 Å, and hollows of different stacking aren't told apart. Wavenumbers are with the slab held still, so by the reduced mass the stretch of a bond to one of its atoms is too low, by up to about half where that atom is much the lighter.", "search": "The learned potential PET-MAD relaxed 112 starts, which were made by docking it at random sites. It then tried 64 changes to the lowest. Another learned potential relaxed 144 more starts. DFT relaxed 2 of the proposed structures.", "known_errors": ["Against 9 binding energies of H, O and small molecules on Ru, Rh and Ir, derived from measurements, the mean absolute error was 0.33 eV (29% of the mean size) in rev-vdW-DF2, 0.49 (43%) in r²SCAN+rVV10, 0.33 (29%) in optB88-vdW and 0.29 (25%) in RPBE. In rev-vdW-DF2, all of them were too strong. RPBE's error is mostly that of NH₃ and two alkanes, which it binds too weakly or not at all. In rev-vdW-DF2, 7 differences between them of over 0.2 eV (0.61 on average) were 25% off, and 100% had the right sign. So rev-vdW-DF2 missed our pass mark (0.2 eV and 25%, with differences under 50% off and 85% right in sign). Trends between faces are barely tested. No measured case had a halogen, a precursor or a large ligand, or was on Mo or a compound.", "A random 75 early fragments were searched again, about three times as hard and from another seed. In rev-vdW-DF2 that found a state over 0.1 eV lower (3% of a mean formation energy) in 6 of them, by at most 0.8 eV. The larger ones among them had had about 50 to 65 starts on PET-MAD, where later ones have 112."], "first_starts_that_became_something_else_on_PET-MAD": {"BHBr* + Br*": 82, "BH* + 2 Br*": 15}, "adsorption_energy_eV": {"reaction": "BHBr2(g) → BHBr2*", "rev-vdW-DF2": -2.82, "r²SCAN+rVV10": -3.16, "optB88-vdW": -2.69, "RPBE": -1.79, "range": "1.37 eV, 52% of their mean size (0.47 eV without RPBE)", "signs": "agree"}, "formation_energy_eV": {"reaction": "2 HBr(g) + BH3(g) → BHBr2* + 2 H2(g)", "rev-vdW-DF2": -4.38, "r²SCAN+rVV10": -4.72, "optB88-vdW": -4.25, "RPBE": -3.22, "range": "1.50 eV, 36% of their mean size (0.47 eV without RPBE)", "signs": "agree"}, "desorption": {"about": "Whole, by detailed balance with an ideal gas, assuming that every collision sticks with no barrier, on 15 sites a nm². It may react sooner. The adsorbate's atoms vibrate harmonically on a rigid slab, with imaginary modes and those under 50 cm⁻¹ raised to that, which understates the entropy of what is loosely bound.", "°C": [200, 300, 400], "rev-vdW-DF2_zero_point_change_on_adsorbing_eV": -0.0, "free_energy_of_adsorption_at_10_Pa_eV": {"rev-vdW-DF2": [-1.52, -1.25, -0.99], "r²SCAN+rVV10": [-1.86, -1.59, -1.33], "optB88-vdW": [-1.39, -1.12, -0.86], "RPBE": [-0.49, -0.22, 0.04]}, "log10_rate_constant_per_s": {"rev-vdW-DF2": [-12.4, -7.3, -3.7], "r²SCAN+rVV10": [-16.0, -10.3, -6.3], "optB88-vdW": [-11.0, -6.1, -2.7], "RPBE": [-1.4, 1.8, 4.0], "range": [14.6, 12.1, 10.3], "range_without_RPBE": [5.0, 4.2, 3.6]}}, "in_rev-vdW-DF2": {"bonded": "Br to 1 W (×2); B to 3 W; H to 1 W", "bonds_to_the_slab_Å": {"Br1–W(s)": [2.68], "B2–W(s)": [2.27, 2.48, 2.48], "H3–W(s)": [1.95], "Br4–W(s)": [2.68]}, "own_bonds_Å": {"Br1–B2": 2.08, "B2–H3": 1.29, "B2–Br4": 2.08}, "bader_charge_e": -0.8, "bader_charges_e": {"Br1": -0.43, "B2": 0.56, "H3": -0.5, "Br4": -0.43}, "work_function_eV": {"clean": 5.02, "with_it": 4.71}, "d_band_centre_of_the_bonded_atoms_when_clean_eV": 0.0, "largest_move_of_a_slab_atom_Å": 0.08, "wavenumbers_cm-1": "33 58 81 124 128 165 317 438 514 770 1232 1904", "structure_Å": "Br1 0.00 0.00 2.75; B2 -1.56 -0.96 1.75; H3 -2.59 -0.23 1.96; Br4 -1.94 -2.75 2.75; W(s) 0.08 -0.14 0.08; W(s) -1.78 -2.77 0.08; W(s) -2.75 -0.12 0.02"}, "doubts": ["Some of these results are doubtful; see the notes after them."], "notes_on_the_results": {"doubts": ["In DFT 1 of its 2 starts didn't stay whole, and the lowest of those became BHBr* + Br*, so this minimum may be a high and short-lived one, whose energy is no guide to how strongly the face binds it."]}, "run_times": ["a search for a fragment's poses with the learned potential PET-MAD (68 atoms): 439 s on 16 vCPUs (AMD EPYC).", "relaxations with a learned potential, and not DFT (68 atoms): 12 s on one shared H100.", "rev-vdW-DF2 relaxation of a slab, 3 runs (64 to 68 atoms): 78 to 516 s each on 16 vCPUs (Intel Xeon).", "rev-vdW-DF2 single point on a slab, with a search for lower electronic states, 3 runs (64 to 68 atoms): 35 to 337 s each on 16 vCPUs (AMD EPYC).", "r²SCAN+rVV10 single point on a slab, with a search for lower electronic states, 2 runs (64 to 68 atoms): 191 to 196 s each on 16 vCPUs (AMD EPYC, Intel Xeon).", "optB88-vdW single point on a slab, with a search for lower electronic states, 2 runs (64 to 68 atoms): 72 to 75 s each on 16 vCPUs (AMD EPYC).", "RPBE single point on a slab, with a search for lower electronic states, 2 runs (64 to 68 atoms): 36 to 62 s each on 16 vCPUs (AMD EPYC, Intel Xeon).", "rev-vdW-DF2 force constants of an adsorbate by finite differences in the DFT code (68 atoms): 685 s on 16 vCPUs (AMD EPYC)."]}